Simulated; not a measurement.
{"formula": "SnPO3F", "space_group": "P2_1/c", "property": "point defect", "of": {"defect": "Sb on Sn's site"}, "method": {"name": "HSE06 supercell at one k-point, with the atoms held where r²SCAN+rVV10 left them after a search in PBEsol, and corrected for its size", "program": "VASP 6.6.1, with our DFT code for the band gap and the permittivities, and pydefect 0.10.1 for the correction", "known_error": "Twenty donors' levels were 0.13 eV from measured ones on average, but the eight deeper than 0.1 eV were 0.3 off and the worst 1.2."}, "notes": ["Charges from +1 to −1 were calculated, in a supercell of 96 atoms whose images lie 10.3 Å apart. There, at one mean-value k-point, away from Γ, VASP relaxed twelve defect structures with PBEsol, and then, with r²SCAN+rVV10, the best at each charge that the defect held. A relaxation stops, often at its first step in the second functional, once it is predicted to gain under 4 meV more in the first or 8 meV in the second, and that gain is counted. One that runs out of steps may have up to 50 meV left. The size correction (after Kumagai and Oba) uses a static permittivity of 7.8 to 8.9 by axis.", "No charge more positive than +1 was calculated, so this Sb was never pentavalent, and a level may be missing low in the gap. Only the nearest neighbours are listed, so longer bonds may be left out.", "The remaining notes are on the crystal's structure and ground state.", "The gap in r²SCAN+rVV10 is typically 20 to 30% too narrow, by our tests."], "caution": "Some of these results are doubtful; see the notes after them.", "structure": {"cell": {"a": 4.623, "b": 12.443, "c": 6.099, "beta": 98.1}, "sites": [["Sn", "4e", 0.0289, 0.1249, 0.2655], ["P", "4e", 0.4029, 0.6483, 0.8419], ["O", "4e", 0.2132, 0.7302, 0.7071], ["O", "4e", 0.2401, 0.5752, 0.9829], ["O", "4e", 0.3138, 0.1948, 0.5387], ["F", "4e", 0.4998, 0.5718, 0.6614]], "relaxed_in": "r²SCAN+rVV10", "starting_structure": "a calculated one from the Materials Project"}, "values": {"host_band_gap_eV": 4.45, "stable_charges": [1, 0, -1], "further_charges_may_be_stable": true, "transition_levels": [{"charges": "+1/0", "above_valence_band_eV": 3.06, "below_conduction_band_eV": 1.39}, {"charges": "0/-1", "above_valence_band_eV": 3.11, "below_conduction_band_eV": 1.35}]}, "ground_state": {"method": "r²SCAN+rVV10", "program": "our DFT code", "energy_above_hull_meV_per_atom": 0, "magnetic_order": "none"}, "notes_on_the_results": {"notes": ["VASP then ran HSE06 on three of the defect's structures and on the perfect cell, with the atoms held. Those are the states that were stable in r²SCAN or might become so, and the hybrid hasn't tested any other charge. The valence-band top is the perfect cell's highest level, moved by r²SCAN's step from its k-point to the true top, and the gap of 4.5 eV is HSE06's by our DFT code. These values leave out spin–orbit coupling, which narrows the ground state's gap by 0.02 eV.", "As the Fermi level rises through the gap, the defect's charge goes from +1 to 0, then −1. (+1/0) lies 3.06 eV above the valence-band top and 1.39 eV below the conduction-band bottom. (0/−1) lies 3.11 eV above the valence-band top and 1.35 eV below the conduction-band bottom.", "Counting from the valence-band top, the study from r²SCAN+rVV10's energies, in the same gap, has (+1/0) at 2.96 eV; (0/−1) at 3.10 eV.", "At a charge of +1, it has 3 O at 2.01 to 2.03 Å, where Sn had 3 O at 2.14 to 2.20 Å. At a charge of 0, with one unpaired electron and 80% of the atoms' spin on one Sb, it has 2 O at 2.07 Å, where Sn had 3 O at 2.14 to 2.20 Å (of which 1 O is now 2.68 Å away). At a charge of −1, it has 2 O at 2.10 Å, where Sn had 3 O at 2.14 to 2.20 Å (of which 1 O is now 3.48 Å away), and lies 1.1 Å off the site.", "The charge 0 is stable by only 0.02 eV, which is within this method's error, so it may not be stable at all. HSE06 often makes so wide a gap too narrow, by a few tenths of an eV or, in the widest, by over 2 eV, so levels may lie further from one edge or both than is given, and one just inside the true gap may be missed."]}, "run_times": {"this_property": ["Our DFT code, r²SCAN single point (24 atoms, 24 k-points): 14 s on 4 vCPUs (AMD EPYC).", "Our DFT code, r²SCAN single point (24 atoms, 112 k-points): 11 s on 16 vCPUs (AMD EPYC).", "Our DFT code, r²SCAN single point with band energies, 3 runs (24 atoms): from 7 s (24 k-points, bands at 24 k-points) to 13 s (56 k-points, bands at 4 k-points) on 16 vCPUs (AMD EPYC), summing to 33 s.", "Our DFT code, HSE06 single point with band energies (24 atoms, 18 k-points, bands at 1 k-point): 2.1 min on 16 vCPUs (AMD EPYC).", "Our DFT code, r²SCAN DFPT Γ-point phonons, permittivity and Born charges with their ground state (24 atoms, 24 k-points, further k-points of its own for the field's response): 65 s on 16 vCPUs (AMD EPYC).", "pydefect, finite-size charge corrections, 13 runs: 2 to 4 s each on 4 vCPUs (AMD EPYC), summing to 34 s.", "Its runs, timed or not, include those on the perfect crystal, and the semilocal search for the defect's structures."]}}